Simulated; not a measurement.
{"formula": "TlCuSnCl6", "space_group": "P-31c", "property": "Bader charges", "method": {"name": "r²SCAN+rVV10, with Bader's analysis of the density", "program": "our DFT code", "known_error": "In our tests on over 100 crystals, our DFT code's and VASP's mean charges of an element differed by 0.01 e in the median, and by about 0.3 e at most, in perchlorates, where our DFT code's match a calculation with all the electrons."}, "notes": ["A Bader charge is not an oxidation state: in a salt it's usually smaller, and in an alloy it also counts how the atoms share the space.", "Our own script averages the atoms' charges, and gives any maximum of the density on a bond between two like atoms of a non-metal or metalloid to those atoms.", "The values leave out spin–orbit coupling.", "The remaining notes are on the crystal's structure and ground state.", "r²SCAN binds monovalent Cu in halides too weakly against divalent Cu and the metal, by 0.3 to 0.5 eV for each Cu atom in our tests against measurement. So it makes the real CuCl, CuBr and CuI unstable, and halides with less Cu too stable.", "r²SCAN+rVV10 puts Cu's and Ag's filled d levels too high, so such a compound's gap is typically 1 to 2 eV too narrow, and can close."], "structure": {"cell": {"a": 6.452, "c": 13.853}, "sites": [["Tl", "2b", 0, 0, 0], ["Cu", "2c", "1/3", "2/3", 0.25], ["Sn", "2d", "2/3", "1/3", 0.25], ["Cl", "12i", 0.0051, 0.3707, 0.6483]], "relaxed_in": "r²SCAN+rVV10", "starting_structure": "a calculated one from the Alexandria database"}, "values": {"mean_charges_e": {"Tl": 0.79, "Cu": 0.74, "Sn": 2.09, "Cl": -0.6}, "mean_basin_volumes_Å3": {"Tl": 33.0, "Cu": 12.0, "Sn": 12.8, "Cl": 30.5}}, "ground_state": {"method": "r²SCAN+rVV10", "program": "our DFT code", "energy_above_hull_meV_per_atom": 63, "magnetic_order": "none"}, "notes_on_the_results": {"notes": ["The basins leave out 4% of the cell, where the density is under 0.001 electrons per bohr³."]}, "run_times": {"this_property": ["Our DFT code, r²SCAN+rVV10 single point with Bader charges (18 atoms, 108 k-points): 9 s on 16 vCPUs (AMD EPYC)."]}}